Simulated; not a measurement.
{"formula": "YWN3", "space_group": "C2/c", "property": "point defect", "of": {"defect": "Y vacancy", "site": ["Y", "4e", 0, 0.7059, 0.25]}, "method": {"name": "HSE06 supercell at one k-point, with the atoms held where r²SCAN left them after a search in PBEsol, and corrected for its size", "program": "VASP 6.6.1, with our DFT code for the band gap and the permittivities, and pydefect 0.10.1 for the correction", "known_error": "This sort of defect wasn't checked systematically, but donors' levels deeper than 0.1 eV were 0.3 eV from measured ones on average, and anion vacancies' 0.5 eV."}, "notes": ["Each charge's spin was chosen at a k-point that splits degenerate levels, and in PBEsol unless another came close there, so a higher one may be the true one. Only the nearest neighbours are listed, so longer bonds may be left out.", "The remaining notes are on the crystal's structure and ground state.", "The gap in r²SCAN is typically 20 to 30% too narrow, by our tests."], "caution": "Some of these results are doubtful; see the notes after them.", "values": {"host_band_gap_eV": 3.38, "stable_charges": [3, 2, 1, -3], "further_charges_may_be_stable": true, "transition_levels": [{"charges": "+3/+2", "above_valence_band_eV": 0.24, "below_conduction_band_eV": 3.13}, {"charges": "+2/+1", "above_valence_band_eV": 0.3, "below_conduction_band_eV": 3.07}, {"charges": "+1/-3", "above_valence_band_eV": 1.4, "below_conduction_band_eV": 1.98}]}, "structure": {"cell": {"a": 10.997, "b": 9.484, "c": 6.237, "beta": 111.24}, "sites": [["Y", "4e", 0, 0.0893, 0.25], ["Y", "4e", 0, 0.7059, 0.25], ["W", "8f", 0.2091, 0.4093, 0.2321], ["N", "8f", 0.1112, 0.1097, 0.6535], ["N", "8f", 0.133, 0.2417, 0.154], ["N", "8f", 0.143, 0.5011, 0.4436]], "relaxed_in": "r²SCAN", "starting_structure": "a calculated one from the Materials Project"}, "ground_state": {"method": "r²SCAN", "program": "our DFT code", "energy_above_hull_meV_per_atom": 14, "magnetic_order": "none"}, "notes_on_the_results": {"notes": ["Charges from +3 to −3 were calculated, in a supercell of 60 atoms whose images lie 9.5 Å apart. There, at one mean-value k-point, away from Γ, VASP relaxed 50 defect structures with PBEsol, and then, with r²SCAN, the best at each charge that the defect held. A relaxation stops, often at its first step in the second functional, once it is predicted to gain under 4 meV more in the first or 8 meV in the second, and that gain is counted. One that runs out of steps may have up to 50 meV left. The size correction (after Kumagai and Oba) uses a static permittivity of 13.3 to 17.0 by axis. Of two sites it is on the one that is lowest at a charge of −3, by 0.38 eV in PBEsol. Its other charges were started only there, and on another site its levels may differ.", "VASP then ran HSE06 on eight of the defect's structures and on the perfect cell, with the atoms held. Those are the states that were stable in r²SCAN or might become so, and the hybrid hasn't tested any other charge. The valence-band top is the perfect cell's highest level, moved by r²SCAN's step from its k-point to the true top, and the gap of 3.4 eV is HSE06's by our DFT code. These values leave out spin–orbit coupling, which narrows the ground state's gap by 0.02 eV.", "As the Fermi level rises through the gap, the defect's charge goes from +3 to +2, then +1, then −3. (+3/+2) lies 0.24 eV above the valence-band top and 3.13 eV below the conduction-band bottom. (+2/+1) lies 0.30 eV above the valence-band top and 3.07 eV below the conduction-band bottom. (+1/−3) lies 1.40 eV above the valence-band top and 1.98 eV below the conduction-band bottom. It takes more than one electron at once (negative U), and there the charge 0 lies 0.17 eV higher, −1 lies 0.53 eV higher and −2 lies 0.29 eV higher.", "Counting from the valence-band top, the study from r²SCAN's energies, in the same gap, has (+1/−3) at 1.30 eV.", "At a charge of −3, its 6 nearest N (at first 2.33 to 2.52 Å away) move by 0.1 to 0.4 Å outwards. At a charge of +1, one N atom nearby moves 1.4 Å, and then has 1 N at 1.25 Å, while one other N atom moves 0.7 Å towards the site. At a charge of +2, with one unpaired electron and 42% of the atoms' spin on two N, one N atom nearby moves 1.5 Å, and then has 1 N at 1.25 Å, while one other N atom moves 0.8 Å towards the site. At a charge of +3, with two unpaired electrons and 63% of the atoms' spin on four N, one N atom nearby moves 1.5 Å, and then has 1 N at 1.23 Å, while one other N atom moves 0.8 Å towards the site.", "At a charge of +1, HSE06 leaves a force of 2.4 eV/Å, net of any in the perfect cell, on an atom, so that state might gain up to some tenths of an eV by relaxing.", "At a charge of −1 or above, the vacancy's holes can bond the anions around it in many ways. So further starting structures brought those anions together, or moved one towards the empty site. The most promising new structures, if any, were also relaxed in r²SCAN, and count where it finds them clearly lower. A still lower one isn't ruled out. That near the valence-band top, and at so high a charge, (+3/+2) may not lie in the gap at all, given the error of the correction for the cell's size.", "The study in r²SCAN has these doubts, which the hybrid hasn't tested. With the Fermi level at the valence-band top, W on Y's site and a distant vacancy of W together cost 7.1 eV less, so there this vacancy may turn into such a pair.", "The charge +2 is stable by only 0.03 eV, which is within this method's error, so it may not be stable at all. HSE06 often makes so wide a gap too narrow, by a few tenths of an eV or, in the widest, by over 2 eV, so levels may lie further from one edge or both than is given, and one just inside the true gap may be missed.", "The remaining notes are on the crystal's structure and ground state.", "The crystal lies 14 meV per atom above another structure of this formula, one from our own calculations in space group Pnma."]}, "run_times": {"this_property": ["Our DFT code, r²SCAN single point (20 atoms, 36 k-points): 11 s on 4 vCPUs (Intel Xeon 6975P-C).", "Our DFT code, HSE06 single point with band energies (20 atoms, 36 k-points, bands at 7 k-points): 3.3 min on 16 vCPUs (AMD EPYC).", "Our DFT code, r²SCAN single point with band energies (20 atoms, 75 k-points, bands at 4 k-points): 19 s on 4 vCPUs (Intel Xeon Platinum 8488C).", "Our DFT code, r²SCAN DFPT Γ-point phonons, permittivity and Born charges with their ground state (20 atoms, 48 k-points, further k-points of its own for the field's response): 5 s on one H100 GPU.", "pydefect, finite-size charge corrections, 68 runs: 2 to 5 s each on 4 vCPUs, summing to 2.7 min.", "Its runs, timed or not, include those on the perfect crystal, and the semilocal search for the defect's structures."]}}